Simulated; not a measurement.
{"film": "amorphous SiO₂ of low density", "guest": "Ag", "charge": "+1", "method": "Plane-wave PAW DFT in our DFT code, at Γ, in fixed periodic cells with one added atom of the guest. Many starts were proposed by a learned potential, and r²SCAN found every structure here, with a cutoff of 330 eV, coarse grids and a held total spin. Energies are single points at those structures, with a free spin and the program's search for lower electronic states, in r²SCAN, r²SCAN+rVV10 and PBEsol at 570 eV, and in HSE06 and DD-PBE0 at 510 eV. (The cutoffs are smooth, and the program's warnings quote their upper ends, 10% higher.) Another method may prefer another site, spin or path than r²SCAN's. DD-PBE0 is PBE0 with 1/ε∞ of exact exchange, here 0.51. A full shell with a wide gap was tested for a magnetic state only in r²SCAN. There is no spin–orbit coupling, and no thermal or zero-point term. A cell's highest filled and lowest empty Kohn–Sham levels are given where they lie at the guest, shifted for its images, which can put them outside the gap.", "cells": "The film is modelled by 5 periodic cells, with no surface, which were chosen from 12 for a low energy and a wide gap. Each was built from chosen groups, with no dangling bond, by Wooten, Winer and Weaire's bond switching on our own rough springs, at a chosen 1.8 g/cm³, so its chemistry is assumed, and a deposited film has more defects. The learned potential PET-MAD-S 1.6 then relaxed each, with or without a brief anneal, and kept whichever of 60 or more local disturbances lowered it, and r²SCAN+rVV10 relaxed it to zero stress. This record uses 2 of them.", "check_against_measurements": "This film and charge haven't been checked. In the method's main check, which it missed, singly charged ions' barriers in SiO₂ and As₂Se₃ were about a quarter too low. Six looser comparisons were from 56% too low to 31% too high, and four disputed or doubtful measurements were missed by factors of 2 to 9.", "known_errors": "Cells' barriers scatter by a median 21% of their mean. A missed chain leaves a barrier too high, and a missed site too low. Searched twice as hard from another seed, 11 barriers under 2.8 eV moved by a mean of 7% (37% at worst). Higher ones are usually too high: 11 moved by a mean of 12% (39% at worst), mostly downwards. The RPA, at r²SCAN's structures, differed from 113 full shells' barriers by a mean of 4%, and VASP's r²SCAN from 14 barriers by 1%. In cells four times as large, 9 barriers at charge +1 moved by a mean of 1.4%, and 3 other saddles weren't found again. Real films have rarer and deeper traps, and other defects, than a few small cells do.", "film_alone": {"atoms_in_a_cell": {"Si": 36, "O": 72}, "density_g_per_cm3": 1.97, "r²SCAN_permittivity_at_Γ_as_a_median_of_three_cells": {"static": 3.31, "optical": 1.98}, "gap_at_Γ_eV": {"r²SCAN": 6.48, "r²SCAN+rVV10": 6.36, "PBEsol": 5.73, "HSE06": 7.53, "DD-PBE0": 10.99}}, "definitions": "A cell's barrier is the highest top on the lowest chain of hops found that takes the guest from its lowest site to a site at least 10 Å away, and counts from the lowest site. The search, in r²SCAN, pulled the guest from the low sites in many directions, ran elastic bands between some of them, converged the saddles that mattered, and relaxed to both sides of each. The other methods were run only at the first site and r²SCAN's one or two highest tops, so they can miss their own highest. It's that atom's own barrier, with no field and no other defect. The charge is the whole cell's, and the barrier has no correction for its images. The film's strain energy is that of its atoms as they stand, with the guest taken away, over the untouched film. Its lasting change compares the last site with the first, each emptied and relaxed. Two of the film's atoms count as bonded up to 0.33 Å over their covalent radii's sum, unless both are Si, Ge, B or P and they share two or more N, O or C neighbours. A bond is listed as broken or made only if their distance also changes by over 0.5 Å, and a metal's contacts with metals, Si or Ge aren't listed.", "this_charge's_mean_energy_over_the_stablest_at_mid-gap_eV": {"r²SCAN": 0.0, "HSE06": 0.0}, "mean_barrier_eV": {"r²SCAN": 0.53, "r²SCAN+rVV10": 0.59, "PBEsol": 0.54, "HSE06": 0.49, "DD-PBE0": 0.51}, "methods_spread_percent_of_r²SCAN's": 19, "methods_agree_on_the_cells'_order": true, "rates": {"about": "log₁₀ of the rate a second of such a move, from each method's mean barrier, with an assumed prefactor of 10¹³ a second, no field, and the film and the charge unchanged. An error of 0.2 eV is 1.5 powers of ten at 400 °C.", "100 °C": {"r²SCAN": 5.8, "r²SCAN+rVV10": 5.0, "PBEsol": 5.7, "HSE06": 6.4, "DD-PBE0": 6.1, "r²SCAN's_slowest_and_fastest_cells": [5.5, 6.0]}, "400 °C": {"r²SCAN": 9.0, "r²SCAN+rVV10": 8.6, "PBEsol": 9.0, "HSE06": 9.3, "DD-PBE0": 9.2, "r²SCAN's_slowest_and_fastest_cells": [8.9, 9.1]}}, "by_cell": {"cell 1": {"search": "158 pulls and 13 bands met 31 sites and 26 converged saddles, in 4,697 force calls, of which the last 3,582 gained little or nothing.", "barrier_eV": {"r²SCAN": 0.52, "r²SCAN+rVV10": 0.59, "PBEsol": 0.53, "HSE06": 0.52, "DD-PBE0": 0.52, "RPA on r²SCAN's orbitals, at Γ only, with a screening cutoff of 400 eV": 0.51}, "r²SCAN": {"lowest_site": {"film's_bonds_changed": "none", "neighbours_Å": "O 2.32, O 2.36, O 2.40", "guest's_Bader_charge_e": 0.74, "cell's_moment_μB": 0, "highest_filled_level": {"over_the_film's_valence_edge_eV": -0.48, "share_on_the_guest": 0.68}, "lowest_empty_level": {"over_the_film's_valence_edge_eV": 4.55, "share_on_the_guest": 0.38}, "film's_strain_energy_eV": 0.38, "atoms_within_3.6_Å_of_the_guest_xyz": "O -1.12 1.83 0.90; O 1.80 0.62 -1.41; O 0.98 -1.80 1.26; O -0.52 0.44 -2.63; O -2.67 -0.20 0.56; O -1.44 -2.44 0.49; Si 0.04 -3.05 0.71; Si 1.07 0.68 -2.88; Si -2.70 1.35 1.01; Si -2.46 -1.57 1.40; O 3.20 -0.64 0.44; Si 3.31 0.47 -0.74; Si 2.60 -1.63 1.58; Si -0.44 3.10 1.71; O 1.12 2.77 1.95; O -1.76 -1.27 2.85"}, "highest_top": {"distance_from_the_lowest_site_Å": 6.2, "film's_bonds_changed_since_then": "none", "neighbours_Å": "O 2.30, O 2.64", "guest's_Bader_charge_e": 0.81, "cell's_moment_μB": 0, "lowest_empty_level": {"over_the_film's_valence_edge_eV": 3.12, "share_on_the_guest": 0.7}, "film's_strain_energy_eV": 0.32, "atoms_within_3.6_Å_of_the_guest_xyz": "O 1.34 1.87 0.02; O -1.95 1.64 0.67; O -1.36 1.36 -1.95; Si -2.51 1.20 -0.81; O -2.86 -0.38 -0.63; O 0.56 2.01 2.58; Si 1.17 2.86 1.34; O 2.53 -0.57 -2.24; Si 2.00 2.43 -1.42; O 0.98 2.14 -2.63"}, "hops": [{"top_eV": 0.21, "neighbours_at_the_top_Å": "O 2.21, O 2.33, O 2.54", "next_site_eV": 0.08, "neighbours_there_Å": "O 2.40, O 2.46, O 2.52", "guest_moves_Å": 2.9, "film's_largest_move_Å": 0.1}, {"top_eV": 0.5, "neighbours_at_the_top_Å": "O 2.26, O 2.53, O 2.57, O 2.69, O 2.70, Si 2.70", "next_site_eV": 0.3, "neighbours_there_Å": "O 2.38, O 2.40", "guest_moves_Å": 3.5, "film's_largest_move_Å": 0.1}, {"top_eV": 0.52, "neighbours_at_the_top_Å": "O 2.30, O 2.64", "next_site_eV": 0.19, "neighbours_there_Å": "O 2.42, O 2.47, O 2.50, O 2.52", "guest_moves_Å": 4.8, "film's_largest_move_Å": 0.1, "lesser_sites_passed": 2}, {"top_eV": 0.49, "neighbours_at_the_top_Å": "O 2.36, O 2.46", "next_site_eV": 0.12, "neighbours_there_Å": "O 2.46, O 2.56, O 2.62, O 2.62", "guest_moves_Å": 4.4, "film's_largest_move_Å": 0.3}, {"top_eV": 0.51, "neighbours_at_the_top_Å": "O 2.14, O 2.21, O 2.55, O 2.58", "next_site_eV": 0.4, "neighbours_there_Å": "O 2.28, O 2.34, O 2.45, O 2.49, O 2.58", "guest_moves_Å": 3.1, "film's_largest_move_Å": 0.3}], "film's_bonds_changed_at_the_end": "none", "lasting_change_in_the_film_eV": 0.0}}, "cell 2": {"search": "219 pulls and 8 bands met 27 sites and 16 converged saddles, in 4,841 force calls, of which the last 3,688 gained little or nothing.", "barrier_eV": {"r²SCAN": 0.55, "r²SCAN+rVV10": 0.6, "PBEsol": 0.56, "HSE06": 0.46, "DD-PBE0": 0.49}, "r²SCAN": {"lowest_site": {"film's_bonds_changed": "none", "neighbours_Å": "O 2.33, O 2.37, O 2.46", "guest's_Bader_charge_e": 0.75, "cell's_moment_μB": 0, "highest_filled_level": {"over_the_film's_valence_edge_eV": -0.69, "share_on_the_guest": 0.66}, "lowest_empty_level": {"over_the_film's_valence_edge_eV": 4.34, "share_on_the_guest": 0.42}, "film's_strain_energy_eV": 0.36, "atoms_within_3.6_Å_of_the_guest_xyz": "O -0.37 2.21 -0.65; O 2.19 -0.87 -0.29; O -0.65 -1.25 2.01; O -1.68 -2.11 -0.36; O -0.36 0.81 -2.75; O 1.25 2.44 1.29; Si -1.72 -2.26 1.28; Si -0.19 2.35 -2.29; Si 0.21 3.30 0.44; Si 3.37 0.28 -0.55; Si 2.55 -2.22 0.61; O 1.27 -3.18 0.60"}, "highest_top": {"distance_from_the_lowest_site_Å": 11.5, "film's_bonds_changed_since_then": "none", "neighbours_Å": "O 2.40, O 2.50, O 2.58", "guest's_Bader_charge_e": 0.79, "cell's_moment_μB": 0, "lowest_empty_level": {"over_the_film's_valence_edge_eV": 3.39, "share_on_the_guest": 0.63}, "film's_strain_energy_eV": 0.36, "atoms_within_3.6_Å_of_the_guest_xyz": "O 0.41 1.25 2.00; O -2.28 -0.78 0.67; O -0.73 -2.40 -0.61; O 0.79 2.73 -0.10; Si -2.27 -1.82 -0.58; Si 1.42 2.38 1.37; O -2.43 -0.99 -1.92; O -2.20 1.26 2.19; Si -0.83 1.18 3.06; O -1.77 1.54 -2.48; O 2.82 1.66 1.18"}, "hops": [{"top_eV": 0.51, "neighbours_at_the_top_Å": "O 2.36, O 2.57, O 2.61, O 2.62, Si 2.79", "next_site_eV": 0.25, "neighbours_there_Å": "O 2.39, O 2.44, O 2.44, O 2.54, O 2.62", "guest_moves_Å": 5.9, "film's_largest_move_Å": 0.2, "lesser_sites_passed": 3}, {"top_eV": 0.39, "neighbours_at_the_top_Å": "O 2.45, O 2.56, O 2.65", "next_site_eV": 0.12, "neighbours_there_Å": "O 2.31, O 2.39, O 2.40, O 2.63", "guest_moves_Å": 2.7, "film's_largest_move_Å": 0.5}, {"top_eV": 0.55, "neighbours_at_the_top_Å": "O 2.40, O 2.50, O 2.58", "next_site_eV": 0.25, "neighbours_there_Å": "O 2.40, O 2.41, O 2.69", "guest_moves_Å": 5.1, "film's_largest_move_Å": 0.1}], "film's_bonds_changed_at_the_end": "none", "lasting_change_in_the_film_eV": 0.0}}}, "run_times": ["further relaxations at one charge, in r²SCAN at the searches' cutoff, in our DFT code, 2 runs (109 atoms): 43 to 46 s each on one H100.", "a stretch of the search for hops, in r²SCAN at the searches' cutoff, in our DFT code, 2 runs (109 atoms): 503 to 570 s each on one H100.", "single points in r²SCAN, with the search for lower states, in our DFT code, 5 runs (108 to 109 atoms): 164 to 546 s each on 8 vCPUs (AMD EPYC 9755).", "single points in r²SCAN, then r²SCAN+rVV10, then PBEsol, with the search for lower states, in our DFT code, 6 runs (109 atoms): 123 to 157 s each on 8 vCPUs (AMD EPYC 9755).", "single points in HSE06, then DD-PBE0, with the search for lower states, in our DFT code, 6 runs (109 atoms): 15 to 20 s each on one H100.", "relaxations of the film with the guest taken out, in r²SCAN at the searches' cutoff, in our DFT code, 2 runs (108 atoms): 89 to 191 s each on 4 vCPUs (AMD EPYC 9755).", "single point with r²SCAN, then the RPA, in our DFT code, 3 runs (109 atoms): 58 to 60 s each on one H100."]}